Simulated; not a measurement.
{"formula": "LaPt4In4", "space_group": "P6_3/mmc", "property": "optical response and colour of a metal", "method": {"name": "r²SCAN", "program": "dft", "known_error": "In our tests on 21 metals, its reflectance near 633 nm missed the measured one by 4 percentage points in the median, but by 19 to 28 in copper, TiN and AuAl₂, and in an earlier test by 38 in VN."}, "notes": ["The spectrum is that of independent particles, without local fields or spin–orbit coupling. The free electrons' damping isn't calculated, but taken as 0.1 eV. The transitions between bands are smeared by 0.1 eV, and their lifetimes, which would smooth peaks and dips, are left out.", "A reflectance is a flat surface's at normal incidence, and the colour is that of its mirror reflection in daylight. They and ε are means over polarisations. The film is free-standing and has that mean ε, and the sunlight is AM1.5G. The sphere is far smaller than the wavelength, and a value for a range is a mean over photon energy.", "r²SCAN misplaces the f levels of La, so the transitions from or to them are unreliable.", "The lowest plasmon is taken as the first energy at which ε₁ rises through zero with an ε₂ under 2, or under 5 if that zero is sharp. The strongest peak of energy loss can lie far higher. Over 8 eV ε₁ often grazes zero, so the plasmon can be many eV wide, and another zero could have counted. Its energy hasn't been tested against measurement."], "structure": {"cell": {"a": 4.623, "c": 20.426}, "sites": [["La", "2c", "1/3", "2/3", 0.25], ["Pt", "4f", "1/3", "2/3", 0.0909], ["Pt", "4f", "1/3", "2/3", 0.6773], ["In", "4e", 0, 0, 0.1362], ["In", "4f", "1/3", "2/3", 0.5419]], "relaxed_in": "r²SCAN", "starting_structure": "a guess, made by putting other elements into another crystal's structure, and relaxing or resizing it with learned potentials"}, "values": {"unscreened_plasma_energy_of_free_electrons_eV": 4.93, "least_unscreened_plasma_energy_over_polarisations_eV": 3.25, "polarisation_of_plasmon_and_onset": "across c", "lowest_plasmon_eV": 12.27, "interband_onset_eV": null, "reflectance_percent": {"450 nm": 48, "550 nm": 50, "633 nm": 55, "650 nm": 57}, "permittivity_at_633_nm": {"ε1": -4.5, "ε2": 13}, "interband_ε2": {"0.5 eV": 68, "0.75 eV": 43, "1 eV": 34, "1.25 eV": 25, "1.5 eV": 23, "2 eV": 12, "3 eV": 10, "5 eV": 8.5}, "plasmonic_quality_−ε1/ε2_at_633_nm": 0.36, "colour_CIELAB": {"L*": 76, "a*": 1, "b*": 3, "C*": 3}, "sunlight_absorbed_by_an_opaque_piece_percent": 38, "daylight_through_a_10_nm_film_percent": 32, "width_of_hyperbolic_range_eV": 0.0, "absorption_of_a_small_sphere_in_water_um2_per_um3": {"400 to 700 nm": 21, "700 to 1350 nm": 5.4}, "mean_interband_ε2_from_800_to_2500_nm": 36}, "ground_state": {"method": "r²SCAN", "program": "dft", "energy_above_hull_meV_per_atom": 25, "magnetic_order": "none"}, "notes_on_the_results": {"notes": ["The free electrons' plasma energy is 4.93 eV (5.6 across c and 3.3 along c). The plasmon is given for light polarised across c, where the crystal conducts best. That polarisation's ε₁ first rises through zero at 2.57 eV, but with an ε₂ of 12 that is too damped to count as a plasmon. The lowest zero that is sharp, or has little loss, is the plasmon at 12.27 eV.", "For light polarised across c, the ε₂ of the transitions between bands is already over 1 at 0.3 eV, the lowest energy that is looked at, so no onset is given. A clear window, in which it stays under 1 just above the plasmon, is looked for only where the plasmon lies under 5 eV.", "The absorption of a small sphere of it in water has no strong, clear peak between 0.5 and 5 eV, but rises to 49 μm² per μm³ by 5 eV. The sphere's plasmon needs ε₁ near −3.5 and a small ε₂.", "From 3.03 eV to 3.40 eV, ε₁ is negative for one polarisation and positive for another, and that is the widest of several such stretches. But to count as hyperbolic it has to be larger in size than ε₂ in both, and no such range is 0.05 eV wide. Within that stretch it comes nearest at 3.28 eV, where ε is 0.48 + 10i across c and −1.0 + 9.1i along c."]}, "run_times": {"this_property": ["r²SCAN single point with independent-particle optics (18 atoms, 300 k-points, 310 bands, k·p interpolation between the k-points): 46 s on 16 vCPUs (AMD EPYC)."]}}